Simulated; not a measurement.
{"property": "energy of a planar fault", "host": "SiC", "host_structure": "4H", "fault": "double Shockley stacking fault (6,2) on (0 0 0 1)", "condition": "+3% of normal strain", "series": ["The double Shockley stacking fault (6,2) on (0 0 0 1) in 4H-SiC, by normal strain"], "definition": "The energy is the excess over the perfect crystal, for each unit of the fault's area. The fault's numbers are Zhdanov's, counted towards the Si face. The strain lies along the normal, with the plane's lattice held. Every functional's energy is at r²SCAN's constant normal stress, and counts the work done against that, which is most of the strain's effect, so their agreement on it says little.", "method": "r²SCAN, with plane waves and PAW, in a periodic cell of 40 atoms with no vacuum, and one fault in its 52 Å. The stacking defines the structure, so none was searched for. The atoms and the cell relaxed along the normal, keeping the threefold symmetry. The plane waves faded out smoothly about a cutoff of 390 eV, with Gaussian smearing of 0.01 eV, and energies are taken to zero width. It was relaxed on 9×9×1 k-points, and its energy is on 15×15×1. The DFT code's search for lower electronic states ran on each final structure, and included magnetic ones. HSE06, PBEsol and LDA repeated it as single points on r²SCAN's structures, at 390, 390 and 390 eV. The structures were scaled by 1.000 for PBEsol and 0.994 for LDA, which brings the pure host to that functional's own volume. HSE06 took the coarser mesh, and its energies add r²SCAN's change from that to the finer one. TASK gave band edges alone. There is no spin–orbit coupling, and no vibration or temperature. Neighbours are listed out to 2.30 Å, or to 1.22 times the nearest one's distance if that is more.", "known_errors": "Against measured intrinsic, I2 and single Shockley faults in 20 semiconductors, the median error was 10% (6 mJ/m²) in r²SCAN, 11% in HSE06, 18% in PBEsol and 29% in LDA. r²SCAN missed by a factor of 1.7 to 4.6 in ZnO, where it was low, and in GaN, InN, BeO, ZnS and ZnSe, where it was high. Other stackings' energies weren't checked. Cells half as long again moved 14 faults' energies by 1.2 mJ/m² (0.5%) on average, and at most by 9 (2.5%). The effect of strain or of carriers hasn't been checked against measurements.", "fault_energy_mJ_per_m2": {"r2SCAN": 22.8, "HSE06": 28.6, "PBEsol": 40.6, "LDA": 40.0}, "agreement": "The methods agree on the sign. They span 17.8, or 54% of their mean size.", "band_edges": {"about": "These are one-electron levels of the repeated cell, with no exciton. Each shift is from the perfect crystal's edge, aligned by the atoms' potentials midway between faults, and a narrowing over the gap means that the bands overlap. r²SCAN looked for the edges at the crystal's valleys and along lines of the plane's zone, and the other functionals took its best k-points, which are in the cell's first two reciprocal vectors. A share is a level's within 10 Å of a fault's middle, where 40% of the atoms lie. A level that the fault binds weakly or repels depends on the faults' spacing, and on the field that their steps of potential leave between them. A shift away from the gap comes from the repetition, and a lone fault has none. Against 12 measured falls of an exciton's energy at stacking faults, HSE06's narrowing had a median error of 23% (0.03 eV). It was within 15% for six of seven faults in 4H-SiC and 78% too large for the (4,1) fault, and 31 to 52% too small in GaN, ZnO and GaAs. Other boundaries' levels weren't checked. Cells half as long again moved five narrowings by 0.02 eV (14%) on average, and more than doubled 3C-SiC's, which is polar.", "HSE06": {"perfect_gap_eV": 2.943, "narrowing_eV": 0.569, "last_filled_level": {"shift_eV": 0.025, "share_near_a_fault": 0.39, "k_in_the_plane": [0.0, 0.0]}, "first_empty_level": {"shift_eV": -0.545, "share_near_a_fault": 0.98, "k_in_the_plane": [0.5, 0.0]}}, "r2SCAN": {"perfect_gap_eV": 2.407, "narrowing_eV": 0.543, "last_filled_level": {"shift_eV": 0.025, "share_near_a_fault": 0.41, "k_in_the_plane": [0.0, 0.0]}, "first_empty_level": {"shift_eV": -0.518, "share_near_a_fault": 0.98, "k_in_the_plane": [0.5, 0.0]}}, "TASK": {"perfect_gap_eV": 2.753, "narrowing_eV": 0.605, "last_filled_level": {"shift_eV": 0.032, "share_near_a_fault": 0.43, "k_in_the_plane": [0.0, 0.0]}, "first_empty_level": {"shift_eV": -0.573, "share_near_a_fault": 0.98, "k_in_the_plane": [0.5, 0.0]}}, "agreement_on_the_narrowing": "The methods agree on the sign. They span 0.062, or 11% of their mean size."}, "rise_in_an_electron's_potential_energy_across_the_fault_towards_the_cation_face_eV": {"r2SCAN": -0.188, "HSE06": -0.192, "PBEsol": -0.181, "LDA": -0.181}, "at_the_fault_r2SCAN": {"energy_for_each_cell_of_the_plane_meV": 11.7, "area_of_that_cell_ang2": 8.2, "on_the_coarser_mesh_mJ_per_m2": 22.8, "expansion_along_the_normal_ang": -0.015, "layers_by_cubic_or_hexagonal_stacking": "chchchchccccchchchch", "nearest_inequivalent_atoms": [{"element": "C", "height_ang": -4.22, "stacking": "cubic", "neighbours_ang": "3 Si at 1.894, 1 Si at 1.935", "bader_charge_e": -2.86}, {"element": "Si", "height_ang": -3.56, "stacking": "cubic", "neighbours_ang": "3 C at 1.894, 1 C at 1.936", "bader_charge_e": 2.86}, {"element": "C", "height_ang": -1.63, "stacking": "cubic", "neighbours_ang": "3 Si at 1.894, 1 Si at 1.936", "bader_charge_e": -2.86}, {"element": "Si", "height_ang": -0.97, "stacking": "cubic", "neighbours_ang": "3 C at 1.894, 1 C at 1.936", "bader_charge_e": 2.86}, {"element": "C", "height_ang": 0.97, "stacking": "cubic", "neighbours_ang": "3 Si at 1.894, 1 Si at 1.936", "bader_charge_e": -2.86}, {"element": "Si", "height_ang": 1.62, "stacking": "cubic", "neighbours_ang": "3 C at 1.894, 1 C at 1.936", "bader_charge_e": 2.86}, {"element": "C", "height_ang": 3.56, "stacking": "cubic", "neighbours_ang": "3 Si at 1.894, 1 Si at 1.936", "bader_charge_e": -2.86}, {"element": "Si", "height_ang": 4.21, "stacking": "cubic", "neighbours_ang": "3 C at 1.894, 1 C at 1.935", "bader_charge_e": 2.86}]}, "perfect_crystal_r2SCAN": {"space_group": "P6_3mc (186)", "unstrained_cell_to_which_the_indices_refer": {"a_ang": 3.078, "b_ang": 3.078, "c_ang": 10.076, "alpha": 90.0, "beta": 90.0, "gamma": 120.0}, "bulk_modulus_at_fixed_shape_and_sites_GPa": 227, "unstrained_gap_eV": 2.61, "stress_xx_yy_zz_GPa_tension_positive": [1.2, 1.2, 15.9], "atoms": [{"element": "C", "neighbours_ang": "3 Si at 1.893, 1 Si at 1.942", "bader_charge_e": -2.85}, {"element": "Si", "neighbours_ang": "3 C at 1.893, 1 C at 1.935", "bader_charge_e": 2.86}, {"element": "Si", "neighbours_ang": "3 C at 1.895, 1 C at 1.942", "bader_charge_e": 2.85}]}, "structure_r2SCAN": {"space_group": "R3m (160)", "cell_ang": [[3.078, 0.0, 0.0], [1.539, 2.665, 0.0], [-1.539, 0.888, 51.879]], "atoms_ang": ["Si 0.000 0.000 0.008", "C 1.539 2.665 1.942", "Si 1.539 0.888 2.602", "C 1.539 0.888 4.543", "Si 1.539 2.665 5.197", "C 1.539 2.665 7.131", "Si 3.078 1.777 7.791", "C 3.078 1.777 9.732", "Si 1.539 2.665 10.386", "C 1.539 2.665 12.321", "Si 1.539 0.888 12.980", "C 1.539 0.888 14.921", "Si 1.539 2.665 15.576", "C 1.539 2.665 17.510", "Si 3.078 1.777 18.169", "C 3.078 1.777 20.110", "Si 1.539 2.665 20.765", "C 1.539 2.665 22.700", "Si 1.539 0.888 23.356", "C 1.539 0.888 25.291", "Si 0.000 1.777 25.947", "C 0.000 1.777 27.883", "Si 1.539 2.665 28.539", "C 1.539 2.665 30.474", "Si 1.539 0.888 31.130", "C 1.539 0.888 33.065", "Si 0.000 1.777 33.724", "C 0.000 1.777 35.665", "Si 1.539 0.888 36.319", "C 1.539 0.888 38.254", "Si 1.539 2.665 38.913", "C 1.539 2.665 40.854", "Si 1.539 0.888 41.509", "C 1.539 0.888 43.443", "Si 0.000 1.777 44.102", "C 0.000 1.777 46.044", "Si 1.539 0.888 46.698", "C 1.539 0.888 48.632", "Si 1.539 2.665 49.292", "C 1.539 2.665 51.233"]}, "run_times": ["r²SCAN relaxation of the perfect crystal, in the DFT code (8 atoms): 12 s on 8 vCPUs (AMD EPYC).", "r²SCAN relaxation of a fault, with single points of it and of the perfect crystal, in the DFT code (40 atoms): 93 s on 16 vCPUs (AMD EPYC).", "HSE06 single points on r²SCAN's structures, in the DFT code (40 atoms): 21 s on one H200.", "PBEsol search for the perfect crystal's volume, in the DFT code (8 atoms): 4 s on 8 vCPUs (AMD EPYC).", "PBEsol single points on r²SCAN's structures, in the DFT code (40 atoms): 39 s on 16 vCPUs (AMD EPYC).", "LDA search for the perfect crystal's volume, in the DFT code (8 atoms): 5 s on 8 vCPUs (AMD EPYC).", "LDA single points on r²SCAN's structures, in the DFT code (40 atoms): 37 s on 16 vCPUs (AMD EPYC).", "TASK single points on r²SCAN's structures, in the DFT code (40 atoms): 81 s on 16 vCPUs (AMD EPYC)."]}